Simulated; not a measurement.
{"formula": "Ba3In2P4", "space_group": "C2/c", "property": "lattice thermal conductivity", "of": {"temperature_K": 600}, "method": {"name": "the phonons' Boltzmann equation with three-phonon, four-phonon and isotope scattering, and wave-like tunnelling between branches, on forces from r²SCAN+rVV10", "program": "The DFT code, phono3py 4.13 and FourPhonon 1.3, with our own scripts for the force constants", "known_error": "In our test of r²SCAN near 300 K on 7 crystals with such strongly damped phonons, it was typically a factor of 1.4 from the measured value, and mostly too low."}, "notes": ["The crystal is taken as perfectly ordered, and any mixing of its elements on one kind of site, as in a solid solution, would usually lower the conductivity, and greatly if their masses differ widely.", "The conductivity is a mean over directions, for the perfect lattice as it is at 0 K, whether or not that survives to this temperature.", "The force constants were fitted to the forces in 78 randomly displaced supercells, with Born charges found by perturbation theory with r²SCAN.", "The strongest bonds set the cubic forces' share, which says little of a loosely held atom.", "The carriers' medians are weighted by the heat that each mode carries, and that of the free path needn't be the product of the other two. These medians follow whichever modes still carry the heat, so more scattering can raise them.", "Branches are counted from the lowest at each wavevector.", "The phonons' mesh has 450 wavevectors, and a listed mode's share of the heat is that of all its equivalent wavevectors together. The modes nearest Γ also stand for the longer waves that the mesh misses, so their shares, and those of the lowest frequencies, depend on the mesh. The four-phonon rates are sampled at random, so the lifetime and share of a mode that is scattered mostly that way can be far off.", "Tunnelling between branches is in the conductivity, and is left out of the shares of the heat and of the medians.", "The grains' walls are taken to scatter every phonon. The values by axis within one grain have the bulk crystal's tunnelling.", "An element's sites are numbered in the order in which the structure lists them.", "Wavevectors q are in the reciprocal axes of the conventional cell.", "The remaining notes are on the crystal's structure and ground state.", "The gap in r²SCAN+rVV10 is typically 20 to 30% too narrow, by our tests."], "caution": "Some of these results are doubtful; see the notes after them.", "structure": {"cell": {"a": 14.012, "b": 10.871, "c": 7.07, "beta": 90.14}, "sites": [["Ba", "4e", 0, 0.0989, 0.25], ["Ba", "8f", 0.1225, 0.3705, 0.5438], ["In", "8f", 0.2037, 0.1224, 0.9158], ["P", "8f", 0.1162, 0.3253, 0.027], ["P", "8f", 0.1581, 0.0854, 0.568]], "relaxed_in": "r²SCAN+rVV10", "starting_structure": "a calculated one from the Materials Project"}, "values": {"conductivity_W_per_m_K": 0.84, "conductivity_by_axis_W_per_m_K": {"a": 0.88, "b": 0.88, "c": 0.76}, "isotopically_pure_conductivity_W_per_m_K": 0.84, "conductivity_in_100_nm_grains_W_per_m_K": 0.67, "conductivity_by_axis_within_one_100_nm_grain_W_per_m_K": {"a": 0.68, "b": 0.71, "c": 0.61}, "frequency_below_which_heat_is_carried_in_100_nm_grains_cm-1": {"50%": 34, "90%": 103}, "percent_of_heat_by_the_lowest_three_branches_in_100_nm_grains": 63, "lattice_thermal_diffusivity_mm2_per_s": 0.62, "isochoric_heat_capacity_MJ_per_m3_K": 1.36, "heat_carriers": {"median_free_path_nm": 25, "median_speed_km_per_s": 2.1, "median_lifetime_ps": 9.1, "percent_of_heat_capacity_that_carries_half_the_heat": 0.39}, "frequency_below_which_heat_is_carried_cm-1": {"50%": 30, "90%": 90}, "percent_of_heat_by_frequency_cm-1": {"0 to 20": 30, "20 to 40": 40, "40 to 60": 9, "60 to 80": 9, "80 to 100": 4, "100 to 120": 3, "over 120": 5}, "percent_of_heat_by_branch": {"1": 22, "2": 30, "3": 20, "4": 2, "5": 2, "6": 1, "7 to 54": 23}, "modes_that_carry_the_most_heat": [{"branch": 2, "at": "q = (0, 1/5, 0)", "equivalent_wavevectors": 2, "frequency_cm-1": 14, "speed_km_per_s": 2.3, "lifetime_ps": 55, "percent_of_heat": 3.3}, {"branch": 1, "at": "q = (1/5, 0, 0)", "equivalent_wavevectors": 2, "frequency_cm-1": 10, "speed_km_per_s": 2.4, "lifetime_ps": 73, "percent_of_heat": 3.2}, {"branch": 3, "at": "q = (1/5, 1/5, 0)", "equivalent_wavevectors": 4, "frequency_cm-1": 32, "speed_km_per_s": 4.0, "lifetime_ps": 11, "percent_of_heat": 2.9}, {"branch": 1, "at": "q = (0, 0, 1/9)", "equivalent_wavevectors": 2, "frequency_cm-1": 11, "speed_km_per_s": 2.5, "lifetime_ps": 49, "percent_of_heat": 2.8}, {"branch": 3, "at": "q = (0, 1/5, 0)", "equivalent_wavevectors": 2, "frequency_cm-1": 28, "speed_km_per_s": 4.4, "lifetime_ps": 12, "percent_of_heat": 2.7}, {"branch": 3, "at": "q = (1/5, 0, 0)", "equivalent_wavevectors": 2, "frequency_cm-1": 20, "speed_km_per_s": 4.1, "lifetime_ps": 20, "percent_of_heat": 2.6}, {"branch": 3, "at": "q = (0, 1/5, 1/9)", "equivalent_wavevectors": 4, "frequency_cm-1": 33, "speed_km_per_s": 4.0, "lifetime_ps": 9.1, "percent_of_heat": 2.5}, {"branch": 2, "at": "q = (0, 0, 1/9)", "equivalent_wavevectors": 2, "frequency_cm-1": 11, "speed_km_per_s": 2.1, "lifetime_ps": 60, "percent_of_heat": 2.5}], "heat_capacity_weighted_anharmonic_linewidth_percent_of_frequency": 4.4, "cubic_forces_at_classical_thermal_displacements_percent_of_harmonic": 29, "four_phonon_percent_of_heat_carrying_phonons_scattering": 17, "tunnelling_percent_of_conductivity": 20}, "ground_state": {"method": "r²SCAN+rVV10", "program": "dft", "energy_above_hull_meV_per_atom": 0, "magnetic_order": "none"}, "notes_on_the_results": {"notes": ["The conductivity would be 19% higher without four-phonon scattering, and unchanged in the relaxation-time approximation.", "Our own correction for the longest sound waves, which phono3py's mesh samples poorly, gives 14% of the conductivity.", "Tunnelling isn't calculated again for the mean values without four-phonon scattering, with one isotope of each element and in grains, but is held at 0.17 W/(m K).", "By the fitted force constants, the lowest optical mode at Γ is 44 cm⁻¹, moving the atoms mostly along c, with 98% of its kinetic energy on Ba (91% on Ba2); and the lowest mode of the waves that double the cell, at q = (1/2, 1/2, 0), is 36 cm⁻¹, moving the atoms mostly along c, with 48% of its kinetic energy on Ba (27% on Ba1 and 21% on Ba2), 37% on In and 16% on P. Under 40 cm⁻¹ the fit can be off by tens of cm⁻¹, and can hide a weak instability.", "At 600 K its phonons are strongly damped. Heat then also shifts their frequencies, which is left out, and can change the value by a third or more.", "A separate calculation of its harmonic spectrum, by frozen waves, found no imaginary mode at its own wavevectors.", "The remaining notes are on the crystal's structure and ground state.", "Learned potentials relaxed some other structures of this formula and put them higher, and DFT didn't calculate them, so one may still be lower."]}, "run_times": {"this_property": ["Drawing of randomly displaced supercells: 2 s on 4 vCPUs (AMD EPYC).", "r²SCAN+rVV10 single point, 82 runs: from 9 s (54 atoms, 4 k-points) to 65 s (90 atoms, 12 k-points) on 16 vCPUs (AMD EPYC), summing to 28 min.", "r²SCAN DFPT permittivity and Born charges with their ground state (18 atoms, 48 k-points, further k-points of its own for the field's response): 3.0 min on 16 vCPUs (AMD EPYC).", "phono3py and FourPhonon, phonon Boltzmann transport with three-phonon scattering and randomly sampled four-phonon processes, after a fit of force constants to given forces (18 atoms, 450 three-phonon q-points): 6.5 min on 16 vCPUs (Intel Xeon).", "Together these used 10 vCPU-hours."]}}